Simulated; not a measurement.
{"formula": "K2Ca6Si4O15", "space_group": "P2/c", "property": "point defect", "of": {"defect": "O vacancy", "site": ["O", "4g", 0.2935, 0.4937, 0.9867]}, "method": {"name": "DD-RSH-CAM supercell at one k-point, with the atoms held where r²SCAN left them after a search in PBEsol, and corrected for its size", "program": "VASP 6.6.1, with our DFT code for the band gap and the permittivities, and pydefect 0.10.1 for the correction", "known_error": "Seven anion vacancies' levels were 0.2 eV from measured ones on average."}, "notes": ["Only the nearest neighbours are listed, so longer bonds may be left out.", "In our tests on nine oxides of Zn, Cd or main-group metals, DD-RSH-CAM's gap was always wider than the measured one, by 0.7 eV on average. So this gap may be too wide, and levels may lie nearer one edge or both than is given.", "The remaining notes are on the crystal's structure and ground state.", "The gap in r²SCAN is typically 20 to 30% too narrow, by our tests."], "caution": "Some of these results are doubtful; see the notes after them.", "values": {"host_band_gap_eV": 8.76, "stable_charges": [2, 0], "further_charges_may_be_stable": true, "transition_levels": [{"charges": "+2/0", "above_valence_band_eV": 5.49, "below_conduction_band_eV": 3.27}]}, "structure": {"cell": {"a": 7.381, "b": 5.544, "c": 17.156, "beta": 90.33}, "sites": [["K", "4g", 0.0265, 0.2474, 0.417], ["Ca", "2e", 0, 0.7034, 0.25], ["Ca", "2f", 0.5, 0.6505, 0.25], ["Ca", "4g", 0.2455, 0.261, 0.5909], ["Ca", "4g", 0.4898, 0.2342, 0.4194], ["Si", "4g", 0.2241, 0.2114, 0.2369], ["Si", "4g", 0.2673, 0.2492, 0.9341], ["O", "2e", 0, 0.2574, 0.25], ["O", "4g", 0.0726, 0.252, 0.8876], ["O", "4g", 0.2464, 0.072, 0.7156], ["O", "4g", 0.2751, 0.0256, 0.9979], ["O", "4g", 0.2732, 0.3903, 0.1646], ["O", "4g", 0.2935, 0.4937, 0.9867], ["O", "4g", 0.3224, 0.3141, 0.3129], ["O", "4g", 0.4473, 0.2075, 0.8806]], "relaxed_in": "r²SCAN", "starting_structure": "a calculated one from the Open Quantum Materials Database"}, "ground_state": {"method": "r²SCAN", "program": "our DFT code", "energy_above_hull_meV_per_atom": 0, "magnetic_order": "none"}, "notes_on_the_results": {"notes": ["Charges from +2 to 0 were calculated, in a supercell of 108 atoms whose images lie 9.2 Å apart. There, at one mean-value k-point, away from Γ, VASP relaxed eight defect structures with PBEsol, and then, with r²SCAN, the best at each charge that the defect held. A relaxation stops, often at its first step in the second functional, once it is predicted to gain under 4 meV more in the first or 8 meV in the second, and that gain is counted. One that runs out of steps may have up to 50 meV left. The size correction (after Kumagai and Oba) uses a static permittivity of 8.8 to 10.5 by axis. Of three sites it is on the one that is lowest at a charge of +2, by 1.36 and 2.03 eV in PBEsol. Its other charges were started only there, and on another site its levels may differ. Of the eight sites that O has, only three were calculated.", "VASP then ran DD-RSH-CAM on three of the defect's structures and on the perfect cell, with the atoms held. Those are the states that were stable in r²SCAN or might become so, and the hybrid hasn't tested any other charge. The valence-band top is the perfect cell's highest level, moved by r²SCAN's step from its k-point to the true top, and the gap of 8.8 eV is DD-RSH-CAM's by our DFT code. DD-RSH-CAM's share of exact exchange falls from 100% at short range to 34% at long range, which is the inverse of the crystal's electronic permittivity, and is half way between at 0.3 Å.", "As the Fermi level rises through the gap, the defect's charge goes from +2 to 0. (+2/0) lies 5.49 eV above the valence-band top and 3.27 eV below the conduction-band bottom. It takes more than one electron at once (negative U), and there the charge +1 lies 0.51 eV higher. No negative state was found to be stable in the gap.", "Counting from the valence-band top, the study from r²SCAN's energies, in HSE06's gap of 6.7 eV, has (+2/0) at 3.82 eV. That puts (+2/0) 2.83 eV below HSE06's conduction-band bottom.", "At a charge of +2, one O atom nearby moves 1.2 Å towards the site, and then has 2 Si at 1.68 to 1.75 Å and 1 Ca at 2.37 Å, while one other O atom moves 0.6 Å towards the site. At a charge of 0, its nearest Si (at first 1.64 Å away) moves about 0.2 Å inwards.", "At a charge of 0, DD-RSH-CAM leaves a force of 1.0 eV/Å, net of any in the perfect cell, on an atom, so that state might gain up to some tenths of an eV by relaxing.", "No run was made at a negative charge, since the search stops where PBEsol shows no level of the defect's own for more electrons, so such a state isn't ruled out."]}, "run_times": {"this_property": ["Our DFT code, r²SCAN DFPT permittivity and Born charges with their ground state (54 atoms, 12 k-points, further k-points of its own for the field's response): 1.7 min on 16 vCPUs (Intel Xeon).", "Our DFT code, RPA@r²SCAN dielectric matrix at one q-point with its ground state (54 atoms, 2 k-points, 2,929 empty bands, 100 eV screening cutoff): 7.8 min on 16 vCPUs (Intel Xeon).", "Our DFT code, DD-RSH-CAM single point (54 atoms, 8 k-points): 7.1 min on 16 vCPUs (Intel Xeon).", "Our DFT code, DD-RSH-CAM's screened stand-in single point with band energies (54 atoms, 8 k-points, bands at 3 k-points): 11 min on 16 vCPUs (Intel Xeon).", "Our DFT code, r²SCAN single point (54 atoms, 12 k-points): 25 s on 4 vCPUs (AMD EPYC).", "Our DFT code, HSE06 single point with band energies (54 atoms, 8 k-points, bands at 3 k-points): 7.2 min on 16 vCPUs (AMD EPYC).", "Our DFT code, r²SCAN single point with band energies (54 atoms, 24 k-points, bands at 4 k-points): 17 s on 16 vCPUs (AMD EPYC).", "Our DFT code, r²SCAN DFPT Γ-point phonons, permittivity and Born charges with their ground state (54 atoms, 12 k-points, further k-points of its own for the field's response): 3.1 min on 16 vCPUs (AMD EPYC).", "pydefect, finite-size charge corrections, 10 runs: 2 to 4 s each on 4 vCPUs (Intel Xeon), summing to 25 s.", "Its runs, timed or not, include those on the perfect crystal, and the semilocal search for the defect's structures."]}}